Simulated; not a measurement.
{"material": "amorphous SiO₂ on Ge", "family": "amorphous insulators on silicon, germanium and other cubic channels", "design": {"channel": "Ge", "host": "Si", "guest": null, "share": 0.2, "nitrogen": 0}, "what": "one periodic stack of amorphous SiO₂ and Ge(001), with two interfaces", "formula": "Ge88O110Si47", "method": "A stack is periodic, with two abrupt interfaces on Ge(001), and has no native oxide, interlayer, hydrogen or fixed charge. The insulator has just enough extra anions to take the electrons of the faces' cut bonds. The insulator was melted and quenched between the faces by the learned potential PET-MAD, with every mass set to 25 u, under restraints that keep the channel whole, its back bonds free of anions, the anions apart and the film unpolarised. Then r²SCAN relaxed it for up to about eight steps at one k-point, with the channel's inner planes held, and lined up the two sides by the potentials at their atoms. The insulator's edges are medians over 6 cells of the glass alone, which PET-MAD quenched and r²SCAN relaxed. They are from PBE0 with 1/ε∞ of exact exchange, in one snapshot of PET-MAD's zero-point and 300 K vibrations. The channel's edges are HSE06's at r²SCAN's lattice, with the valence edge raised as spin–orbit coupling raises r²SCAN's. The code is our DFT code, but for the channel's lattice and spin–orbit shift and the glass's ε∞, which are VASP's.", "check_against_measurements": {"summary": "This method failed its check, against internal photoemission from one group on 12 channels and photoemission from seven groups on silicon. Between channels, a change in the insulator's conduction edge over the channel's valence edge was 0.68 eV off (root mean square), where 0.5 was allowed and predicting no change gives 0.70. A change of insulator was 0.69 eV off for electrons, against 0.64, and 0.87 for holes, against 0.92. Without silica, both were about twice as far off as predicting no change. Against internal photoemission, the conduction edges of insulators other than silica lay 0.5 eV too low on silicon, on average, and 0.5 eV too high on germanium. Barriers for holes were 0.7 eV too high on average, and Al₂O₃'s and HfO₂'s on silicon 0.9 to 2.3 eV too high. Nine of the alloy channels weren't compared, SiGe among them. The channel's gap, which the barrier for electrons subtracts, is unchecked, as are the density, the permittivity and the bonds.", "properties": {}}, "caveats": ["The potential feels no long-range field, and it sets where the ions near the interface end up, and so the interface's dipole. Melting eight pairs again in r²SCAN moved their mean barriers by up to 0.7 eV, and the standard errors leave that out.", "A stack has a gap if r²SCAN gives it over 0.3 eV at its one k-point. The others are averaged in, and the mean is unsound if they are the majority.", "By our own rule, a cell is partly crystallised if its cations' strongest Bragg peak is over half a perfect crystal's. Glassy ones have 0.15 to 0.4 of it, and some lie between.", "The hybrid's gaps of these glasses can miss those of real films by about 2 eV either way. Silica's is 9.9 eV against a measured 8.9 (Afanas'ev and Stesmans, 2000)."], "this_stack": {"electron_barrier_ev": 5.298, "hole_barrier_ev": 3.914, "r2scan_gap_at_one_k_point_ev": 0.076}, "mean_of_all_stacks": {"electron_barrier_ev": 4.384, "hole_barrier_ev": 4.828, "percent_with_a_gap": 60.0}, "partly_crystallised": false, "strongest_bragg_peak_of_the_cations": 0.184, "mean_atom_of_the_channel_faces": {"bonds_to_insulator_anions": 1.875, "bonds_to_insulator_cations": 0.0, "bonds_along_the_face": 0.25, "share_with_under_four_bonds": 0.062}, "largest_force_left_ev_angstrom": 0.237, "quench_ps": 13.8, "structure_from_learned_potential": {"lattice_angstrom": [[11.361, 0.0, 0.0], [0.0, 11.361, 0.0], [0.0, 0.0, 32.874]], "sites_fractional": [["Ge", 0.022, 0.0403, 0.4536], ["Ge", 0.2379, 0.2311, 0.4378], ["Ge", 0.9776, 0.4572, 0.4325], ["Ge", 0.2806, 0.818, 0.4384], ["Ge", 0.4671, 0.967, 0.4451], ["Ge", 0.7799, 0.2579, 0.4159], ["Ge", 0.4979, 0.5697, 0.4444], ["Ge", 0.7339, 0.7358, 0.4302], ["Ge", 0.1366, 0.3728, 0.3908], ["Ge", 0.3749, 0.1082, 0.3943], ["Ge", 0.1142, 0.8906, 0.3949], ["Ge", 0.3635, 0.6529, 0.3935], ["Ge", 0.6171, 0.3718, 0.3888], ["Ge", 0.9017, 0.1099, 0.3846], ["Ge", 0.6139, 0.8834, 0.3924], ["Ge", 0.8769, 0.6179, 0.3911], ["Ge", 0.0105, 0.2536, 0.3447], ["Ge", 0.2438, 0.9999, 0.3471], ["Ge", 0.0011, 0.7511, 0.3492], ["Ge", 0.2544, 0.5074, 0.3489], ["Ge", 0.4912, 0.2421, 0.3477], ["Ge", 0.7496, 0.9989, 0.3471], ["Ge", 0.5007, 0.7533, 0.3466], ["Ge", 0.7471, 0.502, 0.3464], ["Ge", 0.125, 0.125, 0.3024], ["Ge", 0.375, 0.375, 0.3024], ["Ge", 0.125, 0.625, 0.3024], ["Ge", 0.375, 0.875, 0.3024], ["Ge", 0.625, 0.125, 0.3024], ["Ge", 0.875, 0.375, 0.3024], ["Ge", 0.625, 0.625, 0.3024], ["Ge", 0.875, 0.875, 0.3024], ["Ge", 0.0, 0.0, 0.2592], ["Ge", 0.25, 0.25, 0.2592], ["Ge", 0.0, 0.5, 0.2592], ["Ge", 0.25, 0.75, 0.2592], ["Ge", 0.5, 0.0, 0.2592], ["Ge", 0.75, 0.25, 0.2592], ["Ge", 0.5, 0.5, 0.2592], ["Ge", 0.75, 0.75, 0.2592], ["Ge", 0.125, 0.375, 0.216], ["Ge", 0.375, 0.125, 0.216], ["Ge", 0.125, 0.875, 0.216], ["Ge", 0.375, 0.625, 0.216], ["Ge", 0.625, 0.375, 0.216], ["Ge", 0.875, 0.125, 0.216], ["Ge", 0.625, 0.875, 0.216], ["Ge", 0.875, 0.625, 0.216], ["Ge", 0.0, 0.25, 0.1728], ["Ge", 0.25, 0.0, 0.1728], ["Ge", 0.0, 0.75, 0.1728], ["Ge", 0.25, 0.5, 0.1728], ["Ge", 0.5, 0.25, 0.1728], ["Ge", 0.75, 0.0, 0.1728], ["Ge", 0.5, 0.75, 0.1728], ["Ge", 0.75, 0.5, 0.1728], ["Ge", 0.125, 0.125, 0.1296], ["Ge", 0.375, 0.375, 0.1296], ["Ge", 0.125, 0.625, 0.1296], ["Ge", 0.375, 0.875, 0.1296], ["Ge", 0.625, 0.125, 0.1296], ["Ge", 0.875, 0.375, 0.1296], ["Ge", 0.625, 0.625, 0.1296], ["Ge", 0.875, 0.875, 0.1296], ["Ge", 0.0024, 0.0006, 0.0852], ["Ge", 0.2565, 0.2435, 0.0862], ["Ge", 0.0025, 0.4952, 0.0886], ["Ge", 0.2619, 0.7391, 0.0883], ["Ge", 0.5053, 0.9972, 0.0853], ["Ge", 0.7557, 0.2452, 0.0839], ["Ge", 0.4957, 0.501, 0.0885], ["Ge", 0.7635, 0.7421, 0.089], ["Ge", 0.1317, 0.3767, 0.048], ["Ge", 0.3848, 0.126, 0.0404], ["Ge", 0.1459, 0.8723, 0.0503], ["Ge", 0.3779, 0.6186, 0.0407], ["Ge", 0.6326, 0.3911, 0.0483], ["Ge", 0.8781, 0.1161, 0.0364], ["Ge", 0.6598, 0.8852, 0.0485], ["Ge", 0.881, 0.6124, 0.0439], ["Ge", 0.0028, 0.2721, 0.0021], ["Ge", 0.2536, 0.9927, 1.0], ["Ge", 0.028, 0.7383, 0.0112], ["Ge", 0.2585, 0.4724, 0.9959], ["Ge", 0.4977, 0.2849, 0.0053], ["Ge", 0.8191, 0.9421, 0.9852], ["Ge", 0.5465, 0.7331, 0.0146], ["Ge", 0.6983, 0.5579, 0.0048], ["O", 0.0788, 0.6727, 0.8952], ["Si", 0.1141, 0.616, 0.6761], ["Si", 0.8645, 0.741, 0.5145], ["O", 0.8676, 0.5961, 0.5166], ["O", 0.514, 0.0553, 0.9489], ["O", 0.368, 0.5547, 0.7915], ["O", 0.8912, 0.0505, 0.4842], ["Si", 0.3862, 0.6957, 0.7887], ["O", 0.5359, 0.7757, 0.6132], ["Si", 0.4854, 0.4949, 0.6661], ["O", 0.4952, 0.224, 0.8883], ["O", 0.9061, 0.3817, 0.9832], ["O", 0.3023, 0.2743, 0.4844], ["Si", 0.6627, 0.826, 0.9146], ["Si", 0.9723, 0.5924, 0.8795], ["O", 0.8635, 0.4327, 0.809], ["Si", 0.2507, 0.3695, 0.6756], ["O", 0.6594, 0.7152, 0.8364], ["O", 0.5679, 0.9868, 0.65], ["Si", 0.6074, 0.8509, 0.6468], ["O", 0.1121, 0.9788, 0.4921], ["O", 0.862, 0.0003, 0.7527], ["Si", 0.9102, 0.6236, 0.7339], ["Si", 0.6157, 0.1407, 0.5368], ["O", 0.0088, 0.9397, 0.7], ["Si", 0.0502, 0.9957, 0.9417], ["O", 0.4447, 0.1805, 0.6316], ["O", 0.2288, 0.2214, 0.7795], ["Si", 0.6486, 0.5053, 0.5914], ["O", 0.1913, 0.4989, 0.6818], ["Si", 0.5542, 0.8293, 0.7385], ["O", 0.8453, 0.8491, 0.8098], ["O", 0.3828, 0.3794, 0.9899], ["O", 0.9917, 0.5804, 0.771], ["O", 0.7219, 0.4898, 0.9578], ["O", 0.3089, 0.2139, 0.5631], ["O", 0.5855, 0.5326, 0.5487], ["Si", 0.1548, 0.7365, 0.9284], ["O", 0.766, 0.3456, 0.6996], ["O", 0.39, 0.3975, 0.6801], ["O", 0.9427, 0.4904, 0.6164], ["Si", 0.7858, 0.7799, 0.8459], ["O", 0.0795, 0.2995, 0.8879], ["Si", 0.8775, 0.3812, 0.5939], ["O", 0.7537, 0.8762, 0.8813], ["O", 0.2899, 0.7748, 0.7645], ["O", 0.5526, 0.4601, 0.6243], ["O", 0.7048, 0.1582, 0.4481], ["O", 0.272, 0.0441, 0.6111], ["O", 0.0633, 0.5729, 0.5548], ["O", 0.1337, 0.6826, 0.975], ["O", 0.2935, 0.7271, 0.9145], ["Si", 0.4544, 0.9255, 0.9461], ["Si", 0.1175, 0.2554, 0.7504], ["Si", 0.2256, 0.9103, 0.6043], ["O", 0.3876, 0.4145, 0.5417], ["O", 0.3141, 0.9563, 0.9515], ["O", 0.359, 0.3623, 0.8393], ["O", 0.4296, 0.588, 0.4921], ["Si", 0.2846, 0.4758, 0.8218], ["O", 0.5328, 0.4207, 0.4323], ["O", 0.5229, 0.8634, 0.9084], ["Si", 0.9759, 0.5021, 0.5238], ["O", 0.8141, 0.3262, 0.9109], ["Si", 0.3756, 0.2799, 0.5264], ["O", 0.9088, 0.0096, 0.9476], ["O", 0.0159, 0.3379, 0.7692], ["O", 0.696, 0.1356, 0.9047], ["Si", 0.7617, 0.104, 0.4892], ["O", 0.8123, 0.7922, 0.4724], ["O", 0.0984, 0.8662, 0.9322], ["O", 0.9276, 0.7169, 0.6042], ["O", 0.0414, 0.4798, 0.4811], ["O", 0.7184, 0.6197, 0.6075], ["Si", 0.4121, 0.7049, 0.6141], ["O", 0.0228, 0.5033, 0.8476], ["O", 0.6053, 0.0993, 0.5828], ["Si", 0.0139, 0.6047, 0.5996], ["O", 0.319, 0.8105, 0.6183], ["Si", 0.9494, 0.0562, 0.7192], ["O", 0.8997, 0.8123, 0.9938], ["O", 0.7852, 0.5575, 0.7317], ["O", 0.3228, 0.1353, 0.8473], ["O", 0.4834, 0.6029, 0.8836], ["O", 0.6698, 0.4935, 0.8524], ["O", 0.6697, 0.1926, 0.653], ["O", 0.1859, 0.2968, 0.7103], ["Si", 0.7975, 0.2405, 0.6673], ["O", 0.3776, 0.7458, 0.8358], ["O", 0.5859, 0.2594, 0.9624], ["O", 0.1113, 0.2507, 0.9646], ["O", 0.6362, 0.6348, 0.4534], ["O", 0.998, 0.7909, 0.5192], ["O", 0.6748, 0.875, 0.7581], ["O", 0.582, 0.7961, 0.6916], ["O", 0.5098, 0.7168, 0.765], ["Si", 0.1295, 0.8789, 0.6858], ["Si", 0.3142, 0.1809, 0.6109], ["O", 0.582, 0.4966, 0.7024], ["Si", 0.2302, 0.1131, 0.8105], ["O", 0.4503, 0.9281, 0.743], ["O", 0.2375, 0.9425, 0.71], ["O", 0.8729, 0.6804, 0.8627], ["Si", 0.6979, 0.4473, 0.7262], ["O", 0.2169, 0.7742, 0.4867], ["O", 0.8636, 0.3573, 0.4469], ["O", 0.4668, 0.8355, 0.9844], ["O", 0.6697, 0.6821, 0.9127], ["O", 0.9373, 0.3817, 0.5483], ["Si", 0.5716, 0.1165, 0.6298], ["O", 0.0991, 0.1171, 0.8306], ["O", 0.2398, 0.2821, 0.6356], ["O", 0.0898, 0.0799, 0.906], ["O", 0.7791, 0.7845, 0.5515], ["O", 0.1078, 0.0348, 0.9858], ["Si", 0.126, 0.8526, 0.5144], ["O", 0.1655, 0.4517, 0.7989], ["O", 0.661, 0.4058, 0.7726], ["O", 0.5041, 0.217, 0.522], ["O", 0.7389, 0.3992, 0.5862], ["O", 0.7433, 0.8371, 0.6316], ["O", 0.3909, 0.6311, 0.5724], ["Si", 0.167, 0.3247, 0.9265], ["O", 0.1503, 0.7404, 0.6966], ["Si", 0.7294, 0.4057, 0.8167], ["O", 0.1243, 0.6349, 0.6275], ["O", 0.9242, 0.5285, 0.9209], ["O", 0.0515, 0.1322, 0.7399], ["O", 0.7444, 0.2017, 0.5263], ["O", 0.1809, 0.8797, 0.559], ["Si", 0.3094, 0.9113, 0.751], ["O", 0.8793, 0.2768, 0.6279], ["Si", 0.5702, 0.1673, 0.9247], ["O", 0.8776, 0.7629, 0.7378], ["Si", 0.62, 0.6161, 0.8701], ["Si", 0.7803, 0.2245, 0.8785], ["O", 0.1907, 0.4565, 0.9468], ["O", 0.0948, 0.1779, 0.4513], ["O", 0.6486, 0.0253, 0.5073], ["Si", 0.0114, 0.46, 0.7988], ["O", 0.7144, 0.2774, 0.8393], ["O", 0.9005, 0.1589, 0.8664], ["Si", 0.3665, 0.2531, 0.8703], ["Si", 0.4465, 0.5431, 0.5382], ["Si", 0.3553, 0.6612, 0.8748], ["O", 0.6981, 0.8798, 0.9588], ["O", 0.2925, 0.274, 0.9124], ["Si", 0.7888, 0.741, 0.5985], ["O", 0.4167, 0.6183, 0.6542], ["O", 0.264, 0.9914, 0.7886], ["O", 0.1223, 0.8985, 0.6374], ["O", 0.8716, 0.1371, 0.6892], ["Si", 0.0406, 0.1675, 0.8713], ["Si", 0.8161, 0.8698, 0.7623], ["O", 0.2676, 0.5555, 0.863], ["O", 0.9806, 0.5968, 0.692], ["Si", 0.8429, 0.4303, 0.9414]]}, "structure_after_r2scan": {"lattice_angstrom": [[11.361, 0.0, 0.0], [0.0, 11.361, 0.0], [0.0, 0.0, 32.874]], "sites_fractional": [["Ge", 0.9876, 0.0754, 0.454], ["Ge", 0.2232, 0.2375, 0.4366], ["Ge", 0.9705, 0.4639, 0.4305], ["Ge", 0.2809, 0.8257, 0.4432], ["Ge", 0.4693, 0.9714, 0.4476], ["Ge", 0.7689, 0.2627, 0.4149], ["Ge", 0.4832, 0.572, 0.4403], ["Ge", 0.7206, 0.7392, 0.4269], ["Ge", 0.1307, 0.3799, 0.3897], ["Ge", 0.366, 0.1095, 0.3961], ["Ge", 0.1446, 0.8506, 0.3859], ["Ge", 0.354, 0.6592, 0.3889], ["Ge", 0.6095, 0.3733, 0.3855], ["Ge", 0.8941, 0.1149, 0.3853], ["Ge", 0.6071, 0.8886, 0.3912], ["Ge", 0.8678, 0.6204, 0.3907], ["Ge", 0.0104, 0.2528, 0.3451], ["Ge", 0.2477, 0.9997, 0.346], ["Ge", 0.9936, 0.7443, 0.347], ["Ge", 0.2532, 0.5066, 0.3469], ["Ge", 0.4856, 0.2381, 0.3474], ["Ge", 0.7487, 0.996, 0.3469], ["Ge", 0.5012, 0.7557, 0.3453], ["Ge", 0.7446, 0.5005, 0.3456], ["Ge", 0.125, 0.125, 0.3024], ["Ge", 0.375, 0.375, 0.3024], ["Ge", 0.125, 0.625, 0.3024], ["Ge", 0.375, 0.875, 0.3024], ["Ge", 0.625, 0.125, 0.3024], ["Ge", 0.875, 0.375, 0.3024], ["Ge", 0.625, 0.625, 0.3024], ["Ge", 0.875, 0.875, 0.3024], ["Ge", 0.0, 0.0, 0.2592], ["Ge", 0.25, 0.25, 0.2592], ["Ge", 0.0, 0.5, 0.2592], ["Ge", 0.25, 0.75, 0.2592], ["Ge", 0.5, 0.0, 0.2592], ["Ge", 0.75, 0.25, 0.2592], ["Ge", 0.5, 0.5, 0.2592], ["Ge", 0.75, 0.75, 0.2592], ["Ge", 0.125, 0.375, 0.216], ["Ge", 0.375, 0.125, 0.216], ["Ge", 0.125, 0.875, 0.216], ["Ge", 0.375, 0.625, 0.216], ["Ge", 0.625, 0.375, 0.216], ["Ge", 0.875, 0.125, 0.216], ["Ge", 0.625, 0.875, 0.216], ["Ge", 0.875, 0.625, 0.216], ["Ge", 0.0, 0.25, 0.1728], ["Ge", 0.25, 0.0, 0.1728], ["Ge", 0.0, 0.75, 0.1728], ["Ge", 0.25, 0.5, 0.1728], ["Ge", 0.5, 0.25, 0.1728], ["Ge", 0.75, 0.0, 0.1728], ["Ge", 0.5, 0.75, 0.1728], ["Ge", 0.75, 0.5, 0.1728], ["Ge", 0.125, 0.125, 0.1296], ["Ge", 0.375, 0.375, 0.1296], ["Ge", 0.125, 0.625, 0.1296], ["Ge", 0.375, 0.875, 0.1296], ["Ge", 0.625, 0.125, 0.1296], ["Ge", 0.875, 0.375, 0.1296], ["Ge", 0.625, 0.625, 0.1296], ["Ge", 0.875, 0.875, 0.1296], ["Ge", 0.0024, 0.9987, 0.085], ["Ge", 0.2551, 0.2431, 0.085], ["Ge", 0.0017, 0.4942, 0.0882], ["Ge", 0.2578, 0.7409, 0.0871], ["Ge", 0.5031, 0.0019, 0.0838], ["Ge", 0.7534, 0.2467, 0.0842], ["Ge", 0.4942, 0.4994, 0.087], ["Ge", 0.7658, 0.7414, 0.0883], ["Ge", 0.127, 0.3747, 0.0459], ["Ge", 0.3758, 0.1229, 0.0366], ["Ge", 0.1345, 0.8656, 0.0471], ["Ge", 0.3717, 0.6181, 0.0391], ["Ge", 0.626, 0.3844, 0.0456], ["Ge", 0.8786, 0.1205, 0.038], ["Ge", 0.6517, 0.8782, 0.0479], ["Ge", 0.8746, 0.605, 0.0431], ["Ge", 0.9981, 0.2684, 0.9982], ["Ge", 0.2349, 0.9901, 0.9969], ["Ge", 0.0132, 0.7317, 0.0078], ["Ge", 0.2534, 0.4689, 0.9926], ["Ge", 0.4889, 0.2819, 0.0009], ["Ge", 0.794, 0.9184, 0.9839], ["Ge", 0.5354, 0.7356, 0.0113], ["Ge", 0.691, 0.5539, 0.0038], ["O", 0.051, 0.6745, 0.8894], ["Si", 0.0771, 0.6237, 0.6737], ["Si", 0.8405, 0.7503, 0.5111], ["O", 0.8441, 0.6055, 0.5094], ["O", 0.494, 0.0523, 0.9394], ["O", 0.335, 0.5599, 0.7847], ["O", 0.8766, 0.0819, 0.4915], ["Si", 0.3518, 0.7008, 0.7827], ["O", 0.5006, 0.7935, 0.6081], ["Si", 0.4495, 0.5114, 0.6599], ["O", 0.4778, 0.2337, 0.8825], ["O", 0.8997, 0.3623, 0.9725], ["O", 0.2933, 0.2948, 0.4797], ["Si", 0.6354, 0.8083, 0.9113], ["Si", 0.9458, 0.5919, 0.8739], ["O", 0.8308, 0.4387, 0.8006], ["Si", 0.2162, 0.3804, 0.6716], ["O", 0.6307, 0.7113, 0.83], ["O", 0.5328, 0.9956, 0.6496], ["Si", 0.5744, 0.8607, 0.6433], ["O", 0.0786, 0.9616, 0.4715], ["O", 0.8286, 0.0064, 0.7477], ["Si", 0.8743, 0.6321, 0.7295], ["Si", 0.5854, 0.1473, 0.5375], ["O", 0.9708, 0.9529, 0.6918], ["Si", 0.0208, 0.9923, 0.9411], ["O", 0.4067, 0.1896, 0.6295], ["O", 0.1968, 0.2241, 0.7746], ["Si", 0.6173, 0.5208, 0.587], ["O", 0.1522, 0.5057, 0.6804], ["Si", 0.5212, 0.8342, 0.7334], ["O", 0.8101, 0.854, 0.8056], ["O", 0.3762, 0.3767, 0.9835], ["O", 0.9607, 0.5869, 0.765], ["O", 0.7111, 0.4846, 0.957], ["O", 0.2816, 0.2238, 0.5589], ["O", 0.5617, 0.5509, 0.5428], ["Si", 0.1274, 0.7363, 0.9234], ["O", 0.732, 0.3626, 0.6907], ["O", 0.3549, 0.413, 0.6731], ["O", 0.9075, 0.4984, 0.6121], ["Si", 0.7555, 0.7769, 0.8411], ["O", 0.0534, 0.3024, 0.8894], ["Si", 0.8433, 0.3897, 0.5894], ["O", 0.7221, 0.8663, 0.8782], ["O", 0.2564, 0.7789, 0.7576], ["O", 0.5147, 0.4774, 0.6173], ["O", 0.6947, 0.1759, 0.4511], ["O", 0.2293, 0.0612, 0.6075], ["O", 0.0325, 0.583, 0.5524], ["O", 0.1127, 0.6792, 0.9695], ["O", 0.2649, 0.7284, 0.9083], ["Si", 0.4338, 0.9233, 0.9432], ["Si", 0.0875, 0.2591, 0.7452], ["Si", 0.187, 0.9281, 0.598], ["O", 0.3677, 0.4256, 0.5398], ["O", 0.2934, 0.9538, 0.9482], ["O", 0.333, 0.3673, 0.8322], ["O", 0.4041, 0.5902, 0.4859], ["Si", 0.2542, 0.4789, 0.8154], ["O", 0.5204, 0.4246, 0.4273], ["O", 0.4959, 0.8468, 0.9074], ["Si", 0.9499, 0.5116, 0.5208], ["O", 0.7793, 0.3339, 0.9025], ["Si", 0.354, 0.2922, 0.5243], ["O", 0.8795, 0.006, 0.9499], ["O", 0.9853, 0.3444, 0.7617], ["O", 0.6745, 0.1348, 0.896], ["Si", 0.7423, 0.125, 0.4938], ["O", 0.7939, 0.8046, 0.4684], ["O", 0.0722, 0.8665, 0.9283], ["O", 0.8968, 0.7264, 0.6004], ["O", 0.0256, 0.4887, 0.4798], ["O", 0.6855, 0.6347, 0.6038], ["Si", 0.3777, 0.7213, 0.6073], ["O", 0.9907, 0.4998, 0.8417], ["O", 0.5578, 0.0968, 0.581], ["Si", 0.9814, 0.6126, 0.5974], ["O", 0.282, 0.8252, 0.6059], ["Si", 0.9136, 0.0653, 0.7144], ["O", 0.8881, 0.7952, 0.9848], ["O", 0.7485, 0.5677, 0.7276], ["O", 0.3141, 0.1396, 0.8382], ["O", 0.4511, 0.6023, 0.8749], ["O", 0.6334, 0.4878, 0.8435], ["O", 0.6349, 0.2033, 0.6471], ["O", 0.1599, 0.2974, 0.7051], ["Si", 0.7627, 0.2505, 0.662], ["O", 0.3427, 0.7507, 0.8296], ["O", 0.5721, 0.2535, 0.957], ["O", 0.1174, 0.2475, 0.9643], ["O", 0.6187, 0.6414, 0.4493], ["O", 0.974, 0.7989, 0.5163], ["O", 0.6405, 0.8827, 0.753], ["O", 0.5527, 0.7977, 0.6866], ["O", 0.476, 0.7217, 0.7593], ["Si", 0.0919, 0.8885, 0.6802], ["Si", 0.2782, 0.1952, 0.6075], ["O", 0.5483, 0.5105, 0.6953], ["Si", 0.2081, 0.1176, 0.8062], ["O", 0.4158, 0.9319, 0.7351], ["O", 0.2024, 0.9495, 0.7037], ["O", 0.8466, 0.6778, 0.8555], ["Si", 0.6626, 0.458, 0.7197], ["O", 0.1997, 0.7823, 0.4875], ["O", 0.857, 0.3636, 0.4428], ["O", 0.4505, 0.8476, 0.9853], ["O", 0.6417, 0.6654, 0.9058], ["O", 0.905, 0.3914, 0.5436], ["Si", 0.5325, 0.1234, 0.6286], ["O", 0.0856, 0.1234, 0.8313], ["O", 0.2034, 0.2999, 0.6295], ["O", 0.051, 0.0819, 0.9058], ["O", 0.752, 0.7929, 0.5469], ["O", 0.0872, 0.0304, 0.9835], ["Si", 0.097, 0.8651, 0.5084], ["O", 0.135, 0.4551, 0.7922], ["O", 0.628, 0.405, 0.7644], ["O", 0.4796, 0.2246, 0.5189], ["O", 0.706, 0.4139, 0.5813], ["O", 0.7095, 0.8531, 0.626], ["O", 0.3634, 0.6481, 0.5648], ["Si", 0.1545, 0.3245, 0.9241], ["O", 0.1094, 0.7509, 0.6923], ["Si", 0.6985, 0.4046, 0.8083], ["O", 0.0928, 0.6393, 0.6248], ["O", 0.9008, 0.5278, 0.9154], ["O", 0.0191, 0.1377, 0.7343], ["O", 0.7129, 0.2155, 0.5314], ["O", 0.142, 0.9211, 0.5508], ["Si", 0.2755, 0.9161, 0.7447], ["O", 0.8438, 0.2816, 0.6216], ["Si", 0.5513, 0.1678, 0.9177], ["O", 0.8437, 0.772, 0.7328], ["Si", 0.5885, 0.6099, 0.8625], ["Si", 0.7552, 0.2283, 0.8706], ["O", 0.1817, 0.4557, 0.9438], ["O", 0.0838, 0.1968, 0.4573], ["O", 0.6308, 0.0379, 0.5071], ["Si", 0.9799, 0.4646, 0.7922], ["O", 0.6911, 0.2745, 0.83], ["O", 0.8797, 0.1696, 0.8594], ["Si", 0.3495, 0.2577, 0.863], ["Si", 0.422, 0.5553, 0.5336], ["Si", 0.3234, 0.6634, 0.8684], ["O", 0.6766, 0.8528, 0.956], ["O", 0.2718, 0.2726, 0.9041], ["Si", 0.7585, 0.754, 0.5949], ["O", 0.3788, 0.6339, 0.6472], ["O", 0.2318, 0.9959, 0.7825], ["O", 0.0874, 0.9024, 0.6312], ["O", 0.8346, 0.1485, 0.6851], ["Si", 0.0169, 0.1725, 0.8703], ["Si", 0.7815, 0.8768, 0.7583], ["O", 0.2352, 0.5582, 0.8563], ["O", 0.9411, 0.6054, 0.6866], ["Si", 0.8252, 0.4249, 0.9357]]}, "definitions": "The barrier for holes is the channel's valence edge less the insulator's, and that for electrons is the insulator's conduction edge less the channel's. By our own rule, the glass's valence edge passes over one filled level for every 20 anions, which in oxides usually puts it 0.2 to 0.7 eV under the highest, and with nitrogen can put it further. Its conduction edge passes over up to as many empty levels that are spread over fewer than ten atoms.", "run_times": ["r²SCAN and HSE06 on the channel's crystal in our DFT code (8 atoms): 44 s on 16 vCPUs (Intel Xeon).", "melt, quench and vibrations of the glass with PET-MAD, 6 runs (117 atoms): 2,438 to 2,602 s each on 4 vCPUs (AMD EPYC).", "r²SCAN relaxation of the glass in our DFT code, 6 runs (117 atoms): 114 to 294 s each on 16 vCPUs (AMD EPYC, Intel Xeon).", "levels of the glass in our DFT code, once with HSE06 and twice with dielectric-dependent PBE0, 6 runs (117 atoms): 205 to 374 s each on 16 vCPUs (AMD EPYC, Intel Xeon).", "melt and quench of the insulator on the channel with PET-MAD, 10 runs (245 atoms): 572 to 2,098 s each on 16 vCPUs (AMD EPYC, Intel Xeon).", "r²SCAN relaxation of the stack in our DFT code, 10 runs (245 atoms): 222 to 817 s each on 16 vCPUs (AMD EPYC, Intel Xeon)."]}